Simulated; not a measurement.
{"material": "amorphous In₀.₆Ga₀.₄O₁.₅ on GaN", "family": "amorphous insulators on GaN and silicon carbide", "design": {"channel": "GaN", "host": "In", "guest": "Ga", "share": 0.4, "nitrogen": 0}, "what": "one periodic stack of amorphous In₀.₆Ga₀.₄O₁.₅ and GaN(0001), with two interfaces", "formula": "Ga140In30H18N120O84", "method": "Quenched from the melt with the learned potential PET-MAD, and partly relaxed in r²SCAN with the channel's inner planes held. The barriers use this stack's line-up, HSE06 edges for the channel, and dielectric-dependent PBE0 edges for the vibrating glass. The channel is two mirrored halves, whose backs are capped with hydrogen and face each other across a gap.", "check_against_measurements": {"summary": "Barriers for holes were compared with 18 photoemission values from three groups, mostly of simple oxides on GaN. A change of insulator within one group's values was 0.63 eV off, against 1.03 eV for predicting no change, but among the metal oxides alone it was hardly better than predicting no change. Barriers for electrons failed the same check (1.6 eV off, no better than no change), and oxynitrides, the interface's own dipole and the other properties are unchecked.", "properties": {"barrier for holes": {"bar": "missed, with an error in a change of 0.63 eV, where 0.5 was allowed and predicting no change gives 1.03", "least_change_taken_as_resolved": "0.65 eV"}}, "failed": {"barrier for electrons": "an error in a change of 1.63 eV, against a bar of 0.50 and 1.60 for predicting no change"}}, "known_limit": "Against 12 measured cases on GaN and SiC, ten of this method's conduction edges were within about 0.8 eV, as often high as low. MgO's was about 3 eV too low, and that of an oxide of Al and Ti 1.5 eV too high. So a change in the barrier for electrons between insulators was no better than predicting none.", "caveats": ["By our own rule, a cell is partly crystallised if its cations' strongest Bragg peak is over half a perfect crystal's. Glassy ones have 0.15 to 0.4 of it, and some lie between.", "The hybrid's gaps of these glasses can miss those of real films by about 2 eV either way. Silica's is 9.9 eV against a measured 8.9 (Afanas'ev and Stesmans, 2000), and MgO's barriers on GaN are 2.3 eV for holes and 0.1 for electrons, against a measured 1.2 and 2.8 (Supardan and colleagues, 2019)."], "quench_ps": 13.8, "partly_crystallised": false, "strongest_bragg_peak_of_the_cations": 0.314, "barriers_ev": {"electrons": -1.01, "holes": 1.025}, "r2scan_gap_at_one_k_point_ev": 1.957, "largest_force_left_ev_angstrom": 0.111, "structure_from_learned_potential": {"lattice_angstrom": [[9.567, 5.524, 0.0], [-9.567, 5.524, 0.0], [0.0, 0.0, 46.928]], "sites_fractional": [["Ga", 0.9998, 0.4967, 0.5964], ["Ga", 0.1663, 0.8318, 0.5972], ["Ga", 0.9967, 0.997, 0.5979], ["Ga", 0.1665, 0.3306, 0.5961], ["Ga", 0.3347, 0.6669, 0.5982], ["Ga", 0.334, 0.1628, 0.5987], ["Ga", 0.4994, 0.4976, 0.5981], ["Ga", 0.6636, 0.8301, 0.5994], ["Ga", 0.4977, 0.9954, 0.5978], ["Ga", 0.6652, 0.3304, 0.5976], ["Ga", 0.8315, 0.6654, 0.5976], ["Ga", 0.834, 0.1653, 0.5971], ["N", 0.1668, 0.6644, 0.5842], ["N", 0.3336, 0.9978, 0.5837], ["N", 0.1667, 0.1624, 0.5846], ["N", 0.334, 0.4989, 0.5841], ["N", 0.5008, 0.8318, 0.5839], ["N", 0.4992, 0.3314, 0.5843], ["N", 0.665, 0.6654, 0.5846], ["N", 0.8293, 0.9967, 0.5844], ["N", 0.6659, 0.164, 0.5845], ["N", 0.8318, 0.4984, 0.5842], ["N", 0.998, 0.8307, 0.5839], ["N", 0.999, 0.3296, 0.583], ["Ga", 0.1672, 0.6667, 0.5427], ["Ga", 0.3337, 1.0, 0.5426], ["Ga", 0.1669, 0.1656, 0.5429], ["Ga", 0.3339, 0.5004, 0.5427], ["Ga", 0.5005, 0.8332, 0.5428], ["Ga", 0.4996, 0.333, 0.5428], ["Ga", 0.6664, 0.6669, 0.543], ["Ga", 0.8324, 0.9991, 0.5429], ["Ga", 0.6664, 0.1661, 0.5428], ["Ga", 0.8329, 0.4999, 0.5426], ["Ga", 0.9998, 0.833, 0.5426], ["Ga", 0.9997, 0.3327, 0.542], ["N", 0.0, 0.5, 0.5289], ["N", 0.1667, 0.8333, 0.5289], ["N", 0.0, 0.0, 0.5289], ["N", 0.1667, 0.3333, 0.5289], ["N", 0.3333, 0.6667, 0.5289], ["N", 0.3333, 0.1667, 0.5289], ["N", 0.5, 0.5, 0.5289], ["N", 0.6667, 0.8333, 0.5289], ["N", 0.5, 0.0, 0.5289], ["N", 0.6667, 0.3333, 0.5289], ["N", 0.8333, 0.6667, 0.5289], ["N", 0.8333, 0.1667, 0.5289], ["Ga", 0.0, 0.5, 0.4872], ["Ga", 0.1667, 0.8333, 0.4872], ["Ga", 0.0, 0.0, 0.4872], ["Ga", 0.1667, 0.3333, 0.4872], ["Ga", 0.3333, 0.6667, 0.4872], ["Ga", 0.3333, 0.1667, 0.4872], ["Ga", 0.5, 0.5, 0.4872], ["Ga", 0.6667, 0.8333, 0.4872], ["Ga", 0.5, 0.0, 0.4872], ["Ga", 0.6667, 0.3333, 0.4872], ["Ga", 0.8333, 0.6667, 0.4872], ["Ga", 0.8333, 0.1667, 0.4872], ["N", 0.1667, 0.6667, 0.4736], ["N", 0.3333, 1.0, 0.4736], ["N", 0.1667, 0.1667, 0.4736], ["N", 0.3333, 0.5, 0.4736], ["N", 0.5, 0.8333, 0.4736], ["N", 0.5, 0.3333, 0.4736], ["N", 0.6667, 0.6667, 0.4736], ["N", 0.8333, 1.0, 0.4736], ["N", 0.6667, 0.1667, 0.4736], ["N", 0.8333, 0.5, 0.4736], ["N", 0.0, 0.8333, 0.4736], ["N", 1.0, 0.3333, 0.4736], ["Ga", 0.1667, 0.6667, 0.4319], ["Ga", 0.3333, 1.0, 0.4319], ["Ga", 0.1667, 0.1667, 0.4319], ["Ga", 0.3333, 0.5, 0.4319], ["Ga", 0.5, 0.8333, 0.4319], ["Ga", 0.5, 0.3333, 0.4319], ["Ga", 0.6667, 0.6667, 0.4319], ["Ga", 0.8333, 1.0, 0.4319], ["Ga", 0.6667, 0.1667, 0.4319], ["Ga", 0.8333, 0.5, 0.4319], ["Ga", 0.0, 0.8333, 0.4319], ["Ga", 1.0, 0.3333, 0.4319], ["N", 0.0, 0.5, 0.4182], ["N", 0.1667, 0.8333, 0.4182], ["N", 0.0, 0.0, 0.4182], ["N", 0.1667, 0.3333, 0.4182], ["N", 0.3333, 0.6667, 0.4182], ["N", 0.3333, 0.1667, 0.4182], ["N", 0.5, 0.5, 0.4182], ["N", 0.6667, 0.8333, 0.4182], ["N", 0.5, 0.0, 0.4182], ["N", 0.6667, 0.3333, 0.4182], ["N", 0.8333, 0.6667, 0.4182], ["N", 0.8333, 0.1667, 0.4182], ["Ga", 0.0, 0.5, 0.3765], ["Ga", 0.1667, 0.8333, 0.3765], ["Ga", 0.0, 0.0, 0.3765], ["Ga", 0.1667, 0.3333, 0.3765], ["Ga", 0.3333, 0.6667, 0.3765], ["Ga", 0.3333, 0.1667, 0.3765], ["Ga", 0.5, 0.5, 0.3765], ["Ga", 0.6667, 0.8333, 0.3765], ["Ga", 0.5, 0.0, 0.3765], ["Ga", 0.6667, 0.3333, 0.3765], ["Ga", 0.8333, 0.6667, 0.3765], ["Ga", 0.8333, 0.1667, 0.3765], ["N", 0.1667, 0.6667, 0.3629], ["N", 0.3333, 1.0, 0.3629], ["N", 0.1667, 0.1667, 0.3629], ["N", 0.3333, 0.5, 0.3629], ["N", 0.5, 0.8333, 0.3629], ["N", 0.5, 0.3333, 0.3629], ["N", 0.6667, 0.6667, 0.3629], ["N", 0.8333, 1.0, 0.3629], ["N", 0.6667, 0.1667, 0.3629], ["N", 0.8333, 0.5, 0.3629], ["N", 0.0, 0.8333, 0.3629], ["N", 1.0, 0.3333, 0.3629], ["H", 0.3333, 1.0, 0.3411], ["H", 0.1667, 0.1667, 0.3411], ["H", 0.3333, 0.5, 0.3411], ["H", 0.5, 0.8333, 0.3411], ["H", 0.6667, 0.6667, 0.3411], ["H", 0.6667, 0.1667, 0.3411], ["H", 0.8333, 0.5, 0.3411], ["H", 0.0, 0.8333, 0.3411], ["H", 1.0, 0.3333, 0.3411], ["Ga", 0.0029, 0.4989, 0.9998], ["Ga", 0.1683, 0.8297, 0.9988], ["Ga", 0.0007, 0.9994, 0.9986], ["Ga", 0.1698, 0.3343, 0.0005], ["Ga", 0.3343, 0.6662, 0.0003], ["Ga", 0.3366, 0.1709, 0.9978], ["Ga", 0.5041, 0.5031, 0.0014], ["Ga", 0.665, 0.8325, 0.0001], ["Ga", 0.5018, 0.9997, 0.0003], ["Ga", 0.6681, 0.3352, 0.0028], ["Ga", 0.8366, 0.6675, 0.0016], ["Ga", 0.8389, 0.1715, 0.9986], ["N", 0.1674, 0.6652, 0.0141], ["N", 0.3338, 0.002, 0.0121], ["N", 0.1687, 0.1659, 0.0127], ["N", 0.3356, 0.5009, 0.0142], ["N", 0.5007, 0.8337, 0.0141], ["N", 0.4988, 0.334, 0.0146], ["N", 0.67, 0.6695, 0.0143], ["N", 0.833, 0.0007, 0.0126], ["N", 0.6698, 0.1662, 0.0136], ["N", 0.838, 0.5014, 0.0144], ["N", 0.004, 0.8348, 0.0135], ["N", 0.0035, 0.334, 0.014], ["Ga", 0.1666, 0.6666, 0.0552], ["Ga", 0.333, 0.0005, 0.0544], ["Ga", 0.1671, 0.1663, 0.0546], ["Ga", 0.3334, 0.5003, 0.0554], ["Ga", 0.5001, 0.8332, 0.0554], ["Ga", 0.4989, 0.3329, 0.0556], ["Ga", 0.6671, 0.6673, 0.0556], ["Ga", 0.8335, 0.0003, 0.0545], ["Ga", 0.6675, 0.166, 0.0552], ["Ga", 0.8347, 0.5006, 0.0556], ["Ga", 0.0012, 0.8342, 0.0549], ["Ga", 0.0003, 0.3334, 0.0552], ["N", 0.0, 0.5, 0.069], ["N", 0.1667, 0.8333, 0.069], ["N", 0.0, 0.0, 0.069], ["N", 0.1667, 0.3333, 0.069], ["N", 0.3333, 0.6667, 0.069], ["N", 0.3333, 0.1667, 0.069], ["N", 0.5, 0.5, 0.069], ["N", 0.6667, 0.8333, 0.069], ["N", 0.5, 0.0, 0.069], ["N", 0.6667, 0.3333, 0.069], ["N", 0.8333, 0.6667, 0.069], ["N", 0.8333, 0.1667, 0.069], ["Ga", 0.0, 0.5, 0.1107], ["Ga", 0.1667, 0.8333, 0.1107], ["Ga", 0.0, 0.0, 0.1107], ["Ga", 0.1667, 0.3333, 0.1107], ["Ga", 0.3333, 0.6667, 0.1107], ["Ga", 0.3333, 0.1667, 0.1107], ["Ga", 0.5, 0.5, 0.1107], ["Ga", 0.6667, 0.8333, 0.1107], ["Ga", 0.5, 0.0, 0.1107], ["Ga", 0.6667, 0.3333, 0.1107], ["Ga", 0.8333, 0.6667, 0.1107], ["Ga", 0.8333, 0.1667, 0.1107], ["N", 0.1667, 0.6667, 0.1243], ["N", 0.3333, 1.0, 0.1243], ["N", 0.1667, 0.1667, 0.1243], ["N", 0.3333, 0.5, 0.1243], ["N", 0.5, 0.8333, 0.1243], ["N", 0.5, 0.3333, 0.1243], ["N", 0.6667, 0.6667, 0.1243], ["N", 0.8333, 1.0, 0.1243], ["N", 0.6667, 0.1667, 0.1243], ["N", 0.8333, 0.5, 0.1243], ["N", 0.0, 0.8333, 0.1243], ["N", 1.0, 0.3333, 0.1243], ["Ga", 0.1667, 0.6667, 0.166], ["Ga", 0.3333, 1.0, 0.166], ["Ga", 0.1667, 0.1667, 0.166], ["Ga", 0.3333, 0.5, 0.166], ["Ga", 0.5, 0.8333, 0.166], ["Ga", 0.5, 0.3333, 0.166], ["Ga", 0.6667, 0.6667, 0.166], ["Ga", 0.8333, 1.0, 0.166], ["Ga", 0.6667, 0.1667, 0.166], ["Ga", 0.8333, 0.5, 0.166], ["Ga", 0.0, 0.8333, 0.166], ["Ga", 1.0, 0.3333, 0.166], ["N", 0.0, 0.5, 0.1797], ["N", 0.1667, 0.8333, 0.1797], ["N", 0.0, 0.0, 0.1797], ["N", 0.1667, 0.3333, 0.1797], ["N", 0.3333, 0.6667, 0.1797], ["N", 0.3333, 0.1667, 0.1797], ["N", 0.5, 0.5, 0.1797], ["N", 0.6667, 0.8333, 0.1797], ["N", 0.5, 0.0, 0.1797], ["N", 0.6667, 0.3333, 0.1797], ["N", 0.8333, 0.6667, 0.1797], ["N", 0.8333, 0.1667, 0.1797], ["Ga", 0.0, 0.5, 0.2214], ["Ga", 0.1667, 0.8333, 0.2214], ["Ga", 0.0, 0.0, 0.2214], ["Ga", 0.1667, 0.3333, 0.2214], ["Ga", 0.3333, 0.6667, 0.2214], ["Ga", 0.3333, 0.1667, 0.2214], ["Ga", 0.5, 0.5, 0.2214], ["Ga", 0.6667, 0.8333, 0.2214], ["Ga", 0.5, 0.0, 0.2214], ["Ga", 0.6667, 0.3333, 0.2214], ["Ga", 0.8333, 0.6667, 0.2214], ["Ga", 0.8333, 0.1667, 0.2214], ["N", 0.1667, 0.6667, 0.235], ["N", 0.3333, 1.0, 0.235], ["N", 0.1667, 0.1667, 0.235], ["N", 0.3333, 0.5, 0.235], ["N", 0.5, 0.8333, 0.235], ["N", 0.5, 0.3333, 0.235], ["N", 0.6667, 0.6667, 0.235], ["N", 0.8333, 1.0, 0.235], ["N", 0.6667, 0.1667, 0.235], ["N", 0.8333, 0.5, 0.235], ["N", 0.0, 0.8333, 0.235], ["N", 1.0, 0.3333, 0.235], ["H", 0.3333, 1.0, 0.2567], ["H", 0.1667, 0.1667, 0.2567], ["H", 0.3333, 0.5, 0.2567], ["H", 0.5, 0.8333, 0.2567], ["H", 0.6667, 0.6667, 0.2567], ["H", 0.6667, 0.1667, 0.2567], ["H", 0.8333, 0.5, 0.2567], ["H", 0.0, 0.8333, 0.2567], ["H", 1.0, 0.3333, 0.2567], ["O", 0.3418, 0.8208, 0.6847], ["Ga", 0.0425, 0.3369, 0.9381], ["In", 0.9282, 0.7962, 0.7267], ["O", 0.6553, 0.1162, 0.8582], ["O", 0.7073, 0.2907, 0.9137], ["O", 0.6464, 0.9769, 0.683], ["O", 0.9921, 0.6697, 0.6862], ["O", 0.3572, 0.4007, 0.9072], ["O", 0.8255, 0.6589, 0.6375], ["O", 0.1358, 0.4962, 0.9144], ["O", 0.5031, 0.1349, 0.6897], ["O", 0.5036, 0.9959, 0.9607], ["O", 0.324, 0.3207, 0.8164], ["O", 0.161, 0.8361, 0.7929], ["O", 0.1006, 0.8879, 0.8958], ["O", 0.9267, 0.3995, 0.7427], ["In", 0.7686, 0.8087, 0.8772], ["O", 0.5336, 0.3799, 0.8606], ["O", 0.824, 0.6609, 0.962], ["In", 0.1614, 0.6602, 0.7047], ["In", 0.9819, 0.6771, 0.8731], ["O", 0.173, 0.2744, 0.7293], ["O", 0.4893, 0.403, 0.7498], ["Ga", 0.5113, 0.4256, 0.824], ["O", 0.3275, 0.7731, 0.9127], ["Ga", 0.5211, 0.4935, 0.8886], ["In", 0.491, 0.3174, 0.6634], ["O", 0.4017, 0.7714, 0.7987], ["O", 0.599, 0.3527, 0.8013], ["O", 0.8333, 0.4701, 0.8569], ["O", 0.6558, 0.82, 0.6395], ["Ga", 0.2212, 0.9407, 0.7582], ["O", 0.2555, 0.5931, 0.7338], ["Ga", 0.7547, 0.9692, 0.7659], ["O", 0.3086, 0.5388, 0.8431], ["O", 0.8568, 0.642, 0.793], ["In", 0.9906, 0.2949, 0.7168], ["Ga", 0.9602, 0.3384, 0.7781], ["O", 0.984, 0.6376, 0.9167], ["O", 0.1653, 0.8398, 0.6358], ["In", 0.1009, 0.1503, 0.767], ["O", 0.1592, 0.3359, 0.6351], ["O", 0.1523, 0.8004, 0.9599], ["O", 0.813, 0.2534, 0.8037], ["Ga", 0.2631, 0.0253, 0.8817], ["O", 0.188, 0.3438, 0.961], ["In", 0.6533, 0.6023, 0.7664], ["O", 0.3624, 0.9276, 0.7406], ["Ga", 0.1652, 0.653, 0.9384], ["O", 0.1223, 0.4542, 0.6841], ["In", 0.8482, 0.5, 0.6601], ["O", 0.883, 0.7629, 0.8492], ["In", 0.7497, 0.4009, 0.7221], ["O", 0.3607, 0.2042, 0.9577], ["O", 0.4825, 0.6499, 0.685], ["O", 0.145, 0.6727, 0.8546], ["O", 0.9847, 0.4689, 0.6351], ["Ga", 0.0086, 0.3311, 0.6541], ["O", 0.0381, 0.2685, 0.8468], ["Ga", 0.5293, 0.9733, 0.8826], ["O", 0.4976, 0.4891, 0.6379], ["O", 0.5954, 0.6072, 0.8104], ["In", 0.2673, 0.6176, 0.8803], ["O", 0.3155, 0.002, 0.8446], ["In", 0.8732, 0.8334, 0.8083], ["Ga", 0.4757, 0.8339, 0.9405], ["O", 0.6612, 0.3405, 0.9647], ["O", 0.9072, 0.1433, 0.7559], ["O", 0.6427, 0.8153, 0.9598], ["In", 0.8181, 0.1174, 0.8337], ["In", 0.6586, 0.2942, 0.8725], ["O", 0.1677, 0.0107, 0.6846], ["In", 0.4148, 0.7692, 0.7548], ["O", 0.0058, 0.4864, 0.9601], ["O", 0.3363, 0.3399, 0.6866], ["O", 0.0428, 0.0359, 0.8052], ["O", 0.1984, 0.1419, 0.8675], ["Ga", 0.1912, 0.378, 0.8241], ["O", 0.8452, 0.1713, 0.6377], ["Ga", 0.6738, 0.6668, 0.9436], ["In", 0.8129, 0.4778, 0.9369], ["In", 0.8274, 0.9889, 0.6646], ["O", 0.998, 0.1857, 0.9125], ["O", 0.8157, 0.8263, 0.9194], ["O", 0.44, 0.0783, 0.8974], ["In", 0.8157, 0.446, 0.8139], ["O", 0.441, 0.8252, 0.8574], ["In", 0.5252, 0.1708, 0.9388], ["Ga", 0.4927, 0.2602, 0.7685], ["O", 0.9992, 0.1678, 0.6841], ["Ga", 0.5328, 0.0526, 0.7246], ["O", 0.3172, 0.1188, 0.7783], ["O", 0.5641, 0.6616, 0.8702], ["Ga", 0.3524, 0.3645, 0.9445], ["O", 0.5155, 0.6555, 0.7493], ["O", 0.6698, 0.55, 0.9135], ["O", 0.3554, 0.1561, 0.6374], ["Ga", 0.0459, 0.1598, 0.8765], ["O", 0.8119, 0.8339, 0.7622], ["O", 0.356, 0.6735, 0.6368], ["In", 0.6588, 0.6525, 0.6667], ["O", 0.0848, 0.7411, 0.741], ["O", 0.124, 0.3381, 0.7871], ["O", 0.9699, 0.978, 0.6363], ["Ga", 0.4878, 0.8145, 0.6638], ["Ga", 0.1693, 0.17, 0.6956], ["O", 0.6188, 0.9387, 0.9127], ["O", 0.4991, 0.9828, 0.6372], ["In", 0.0103, 0.836, 0.9365], ["In", 0.5051, 0.7162, 0.8287], ["O", 0.097, 0.9901, 0.7415], ["In", 0.2367, 0.106, 0.8229], ["O", 0.7877, 0.5888, 0.7373], ["O", 0.8729, 0.191, 0.9596], ["O", 0.6679, 0.4729, 0.6848], ["In", 0.3685, 0.4786, 0.7278], ["O", 0.6668, 0.3232, 0.6374], ["O", 0.0154, 0.5175, 0.795], ["O", 0.8395, 0.8229, 0.688], ["O", 0.5068, 0.5188, 0.962], ["O", 0.6045, 0.2228, 0.7444], ["In", 0.8277, 0.0136, 0.9352], ["In", 0.3177, 0.4947, 0.6598], ["In", 0.2833, 0.8169, 0.826], ["In", 0.0072, 0.8385, 0.6597], ["O", 0.8256, 0.3213, 0.6873], ["O", 0.7348, 0.9297, 0.807], ["O", 0.866, 0.0137, 0.8654], ["O", 0.3316, 0.6828, 0.9616], ["In", 0.6649, 0.1536, 0.6612], ["Ga", 0.0247, 0.6656, 0.7767], ["O", 0.987, 0.9857, 0.9599], ["In", 0.3262, 0.9806, 0.6633], ["O", 0.6091, 0.9561, 0.7449]]}, "structure_after_r2scan": {"lattice_angstrom": [[9.567, 5.524, 0.0], [-9.567, 5.524, 0.0], [0.0, 0.0, 46.928]], "sites_fractional": [["Ga", 0.0008, 0.496, 0.5953], ["Ga", 0.1661, 0.8287, 0.5977], ["Ga", 0.998, 0.9949, 0.5979], ["Ga", 0.1649, 0.3283, 0.5965], ["Ga", 0.3352, 0.6641, 0.599], ["Ga", 0.3341, 0.1602, 0.5986], ["Ga", 0.4992, 0.4946, 0.5983], ["Ga", 0.6636, 0.8266, 0.5991], ["Ga", 0.4976, 0.9929, 0.5976], ["Ga", 0.6645, 0.3272, 0.5973], ["Ga", 0.8318, 0.6638, 0.5972], ["Ga", 0.8345, 0.1628, 0.5963], ["N", 0.1691, 0.6635, 0.5842], ["N", 0.333, 0.9948, 0.5839], ["N", 0.1671, 0.1614, 0.5848], ["N", 0.3337, 0.4963, 0.5845], ["N", 0.5005, 0.8289, 0.5841], ["N", 0.4992, 0.3292, 0.5843], ["N", 0.6645, 0.662, 0.5845], ["N", 0.83, 0.9938, 0.5844], ["N", 0.6657, 0.1614, 0.5844], ["N", 0.8312, 0.4962, 0.5841], ["N", 0.999, 0.8286, 0.5839], ["N", 0.999, 0.3281, 0.5826], ["Ga", 0.168, 0.6671, 0.5427], ["Ga", 0.3334, 0.9995, 0.5426], ["Ga", 0.167, 0.1657, 0.5429], ["Ga", 0.3338, 0.5002, 0.5429], ["Ga", 0.5002, 0.8327, 0.5428], ["Ga", 0.4996, 0.3329, 0.5428], ["Ga", 0.6662, 0.6663, 0.5428], ["Ga", 0.8325, 0.9987, 0.5428], ["Ga", 0.6663, 0.1658, 0.5426], ["Ga", 0.8327, 0.4997, 0.5425], ["Ga", 0.0001, 0.8328, 0.5426], ["Ga", 0.9999, 0.3325, 0.5417], ["N", 0.0, 0.5, 0.5289], ["N", 0.1667, 0.8333, 0.5289], ["N", 0.0, 0.0, 0.5289], ["N", 0.1667, 0.3333, 0.5289], ["N", 0.3333, 0.6667, 0.5289], ["N", 0.3333, 0.1667, 0.5289], ["N", 0.5, 0.5, 0.5289], ["N", 0.6667, 0.8333, 0.5289], ["N", 0.5, 0.0, 0.5289], ["N", 0.6667, 0.3333, 0.5289], ["N", 0.8333, 0.6667, 0.5289], ["N", 0.8333, 0.1667, 0.5289], ["Ga", 0.0, 0.5, 0.4872], ["Ga", 0.1667, 0.8333, 0.4872], ["Ga", 0.0, 0.0, 0.4872], ["Ga", 0.1667, 0.3333, 0.4872], ["Ga", 0.3333, 0.6667, 0.4872], ["Ga", 0.3333, 0.1667, 0.4872], ["Ga", 0.5, 0.5, 0.4872], ["Ga", 0.6667, 0.8333, 0.4872], ["Ga", 0.5, 0.0, 0.4872], ["Ga", 0.6667, 0.3333, 0.4872], ["Ga", 0.8333, 0.6667, 0.4872], ["Ga", 0.8333, 0.1667, 0.4872], ["N", 0.1667, 0.6667, 0.4736], ["N", 0.3333, 1.0, 0.4736], ["N", 0.1667, 0.1667, 0.4736], ["N", 0.3333, 0.5, 0.4736], ["N", 0.5, 0.8333, 0.4736], ["N", 0.5, 0.3333, 0.4736], ["N", 0.6667, 0.6667, 0.4736], ["N", 0.8333, 1.0, 0.4736], ["N", 0.6667, 0.1667, 0.4736], ["N", 0.8333, 0.5, 0.4736], ["N", 0.0, 0.8333, 0.4736], ["N", 1.0, 0.3333, 0.4736], ["Ga", 0.1667, 0.6667, 0.4319], ["Ga", 0.3333, 1.0, 0.4319], ["Ga", 0.1667, 0.1667, 0.4319], ["Ga", 0.3333, 0.5, 0.4319], ["Ga", 0.5, 0.8333, 0.4319], ["Ga", 0.5, 0.3333, 0.4319], ["Ga", 0.6667, 0.6667, 0.4319], ["Ga", 0.8333, 1.0, 0.4319], ["Ga", 0.6667, 0.1667, 0.4319], ["Ga", 0.8333, 0.5, 0.4319], ["Ga", 0.0, 0.8333, 0.4319], ["Ga", 1.0, 0.3333, 0.4319], ["N", 0.0, 0.5, 0.4182], ["N", 0.1667, 0.8333, 0.4182], ["N", 0.0, 0.0, 0.4182], ["N", 0.1667, 0.3333, 0.4182], ["N", 0.3333, 0.6667, 0.4182], ["N", 0.3333, 0.1667, 0.4182], ["N", 0.5, 0.5, 0.4182], ["N", 0.6667, 0.8333, 0.4182], ["N", 0.5, 0.0, 0.4182], ["N", 0.6667, 0.3333, 0.4182], ["N", 0.8333, 0.6667, 0.4182], ["N", 0.8333, 0.1667, 0.4182], ["Ga", 0.0, 0.5, 0.3765], ["Ga", 0.1667, 0.8333, 0.3765], ["Ga", 0.0, 0.0, 0.3765], ["Ga", 0.1667, 0.3333, 0.3765], ["Ga", 0.3333, 0.6667, 0.3765], ["Ga", 0.3333, 0.1667, 0.3765], ["Ga", 0.5, 0.5, 0.3765], ["Ga", 0.6667, 0.8333, 0.3765], ["Ga", 0.5, 0.0, 0.3765], ["Ga", 0.6667, 0.3333, 0.3765], ["Ga", 0.8333, 0.6667, 0.3765], ["Ga", 0.8333, 0.1667, 0.3765], ["N", 0.1667, 0.6667, 0.3629], ["N", 0.3333, 1.0, 0.3629], ["N", 0.1667, 0.1667, 0.3629], ["N", 0.3333, 0.5, 0.3629], ["N", 0.5, 0.8333, 0.3629], ["N", 0.5, 0.3333, 0.3629], ["N", 0.6667, 0.6667, 0.3629], ["N", 0.8333, 1.0, 0.3629], ["N", 0.6667, 0.1667, 0.3629], ["N", 0.8333, 0.5, 0.3629], ["N", 0.0, 0.8333, 0.3629], ["N", 1.0, 0.3333, 0.3629], ["H", 0.3333, 1.0, 0.3411], ["H", 0.1667, 0.1667, 0.3411], ["H", 0.3333, 0.5, 0.3411], ["H", 0.5, 0.8333, 0.3411], ["H", 0.6667, 0.6667, 0.3411], ["H", 0.6667, 0.1667, 0.3411], ["H", 0.8333, 0.5, 0.3411], ["H", 0.0, 0.8333, 0.3411], ["H", 1.0, 0.3333, 0.3411], ["Ga", 0.0015, 0.5033, 0.0001], ["Ga", 0.1666, 0.834, 0.9993], ["Ga", 0.9997, 0.0042, 0.9992], ["Ga", 0.1678, 0.3388, 0.0007], ["Ga", 0.3341, 0.6711, 0.0002], ["Ga", 0.3355, 0.1759, 0.9982], ["Ga", 0.5029, 0.5074, 0.0015], ["Ga", 0.6636, 0.8377, 0.0002], ["Ga", 0.5008, 0.0051, 0.0001], ["Ga", 0.6675, 0.3399, 0.0029], ["Ga", 0.8347, 0.6723, 0.0015], ["Ga", 0.8374, 0.1763, 0.9993], ["N", 0.1669, 0.6692, 0.014], ["N", 0.3328, 0.0063, 0.0121], ["N", 0.1677, 0.1707, 0.0129], ["N", 0.3345, 0.5052, 0.0141], ["N", 0.4997, 0.8387, 0.014], ["N", 0.4987, 0.3385, 0.0146], ["N", 0.6687, 0.6742, 0.0143], ["N", 0.8321, 0.0049, 0.0128], ["N", 0.6685, 0.1707, 0.0137], ["N", 0.8374, 0.5067, 0.0143], ["N", 0.0025, 0.8389, 0.0136], ["N", 0.0026, 0.3388, 0.0142], ["Ga", 0.1666, 0.6669, 0.0552], ["Ga", 0.333, 0.0011, 0.0545], ["Ga", 0.1671, 0.167, 0.0548], ["Ga", 0.3332, 0.5007, 0.0554], ["Ga", 0.4999, 0.8339, 0.0554], ["Ga", 0.4989, 0.3334, 0.0557], ["Ga", 0.6669, 0.6678, 0.0557], ["Ga", 0.8332, 0.0007, 0.0547], ["Ga", 0.6672, 0.1665, 0.0553], ["Ga", 0.8347, 0.5012, 0.0557], ["Ga", 0.0009, 0.8344, 0.0551], ["Ga", 0.0003, 0.334, 0.0554], ["N", 0.0, 0.5, 0.069], ["N", 0.1667, 0.8333, 0.069], ["N", 0.0, 0.0, 0.069], ["N", 0.1667, 0.3333, 0.069], ["N", 0.3333, 0.6667, 0.069], ["N", 0.3333, 0.1667, 0.069], ["N", 0.5, 0.5, 0.069], ["N", 0.6667, 0.8333, 0.069], ["N", 0.5, 0.0, 0.069], ["N", 0.6667, 0.3333, 0.069], ["N", 0.8333, 0.6667, 0.069], ["N", 0.8333, 0.1667, 0.069], ["Ga", 0.0, 0.5, 0.1107], ["Ga", 0.1667, 0.8333, 0.1107], ["Ga", 0.0, 0.0, 0.1107], ["Ga", 0.1667, 0.3333, 0.1107], ["Ga", 0.3333, 0.6667, 0.1107], ["Ga", 0.3333, 0.1667, 0.1107], ["Ga", 0.5, 0.5, 0.1107], ["Ga", 0.6667, 0.8333, 0.1107], ["Ga", 0.5, 0.0, 0.1107], ["Ga", 0.6667, 0.3333, 0.1107], ["Ga", 0.8333, 0.6667, 0.1107], ["Ga", 0.8333, 0.1667, 0.1107], ["N", 0.1667, 0.6667, 0.1243], ["N", 0.3333, 1.0, 0.1243], ["N", 0.1667, 0.1667, 0.1243], ["N", 0.3333, 0.5, 0.1243], ["N", 0.5, 0.8333, 0.1243], ["N", 0.5, 0.3333, 0.1243], ["N", 0.6667, 0.6667, 0.1243], ["N", 0.8333, 1.0, 0.1243], ["N", 0.6667, 0.1667, 0.1243], ["N", 0.8333, 0.5, 0.1243], ["N", 0.0, 0.8333, 0.1243], ["N", 1.0, 0.3333, 0.1243], ["Ga", 0.1667, 0.6667, 0.166], ["Ga", 0.3333, 1.0, 0.166], ["Ga", 0.1667, 0.1667, 0.166], ["Ga", 0.3333, 0.5, 0.166], ["Ga", 0.5, 0.8333, 0.166], ["Ga", 0.5, 0.3333, 0.166], ["Ga", 0.6667, 0.6667, 0.166], ["Ga", 0.8333, 1.0, 0.166], ["Ga", 0.6667, 0.1667, 0.166], ["Ga", 0.8333, 0.5, 0.166], ["Ga", 0.0, 0.8333, 0.166], ["Ga", 1.0, 0.3333, 0.166], ["N", 0.0, 0.5, 0.1797], ["N", 0.1667, 0.8333, 0.1797], ["N", 0.0, 0.0, 0.1797], ["N", 0.1667, 0.3333, 0.1797], ["N", 0.3333, 0.6667, 0.1797], ["N", 0.3333, 0.1667, 0.1797], ["N", 0.5, 0.5, 0.1797], ["N", 0.6667, 0.8333, 0.1797], ["N", 0.5, 0.0, 0.1797], ["N", 0.6667, 0.3333, 0.1797], ["N", 0.8333, 0.6667, 0.1797], ["N", 0.8333, 0.1667, 0.1797], ["Ga", 0.0, 0.5, 0.2214], ["Ga", 0.1667, 0.8333, 0.2214], ["Ga", 0.0, 0.0, 0.2214], ["Ga", 0.1667, 0.3333, 0.2214], ["Ga", 0.3333, 0.6667, 0.2214], ["Ga", 0.3333, 0.1667, 0.2214], ["Ga", 0.5, 0.5, 0.2214], ["Ga", 0.6667, 0.8333, 0.2214], ["Ga", 0.5, 0.0, 0.2214], ["Ga", 0.6667, 0.3333, 0.2214], ["Ga", 0.8333, 0.6667, 0.2214], ["Ga", 0.8333, 0.1667, 0.2214], ["N", 0.1667, 0.6667, 0.235], ["N", 0.3333, 1.0, 0.235], ["N", 0.1667, 0.1667, 0.235], ["N", 0.3333, 0.5, 0.235], ["N", 0.5, 0.8333, 0.235], ["N", 0.5, 0.3333, 0.235], ["N", 0.6667, 0.6667, 0.235], ["N", 0.8333, 1.0, 0.235], ["N", 0.6667, 0.1667, 0.235], ["N", 0.8333, 0.5, 0.235], ["N", 0.0, 0.8333, 0.235], ["N", 1.0, 0.3333, 0.235], ["H", 0.3333, 1.0, 0.2567], ["H", 0.1667, 0.1667, 0.2567], ["H", 0.3333, 0.5, 0.2567], ["H", 0.5, 0.8333, 0.2567], ["H", 0.6667, 0.6667, 0.2567], ["H", 0.6667, 0.1667, 0.2567], ["H", 0.8333, 0.5, 0.2567], ["H", 0.0, 0.8333, 0.2567], ["H", 1.0, 0.3333, 0.2567], ["O", 0.3474, 0.825, 0.6846], ["Ga", 0.0396, 0.3527, 0.9382], ["In", 0.9244, 0.8503, 0.7275], ["O", 0.6506, 0.149, 0.8577], ["O", 0.7015, 0.3097, 0.9124], ["O", 0.6515, 0.969, 0.6813], ["O", 0.9745, 0.646, 0.6882], ["O", 0.349, 0.4054, 0.9076], ["O", 0.8255, 0.6569, 0.6373], ["O", 0.1339, 0.5138, 0.9143], ["O", 0.5113, 0.146, 0.6889], ["O", 0.5045, 0.0095, 0.9604], ["O", 0.315, 0.3542, 0.8175], ["O", 0.1608, 0.894, 0.7939], ["O", 0.1021, 0.9122, 0.8965], ["O", 0.9361, 0.4355, 0.7385], ["In", 0.7455, 0.8408, 0.8782], ["O", 0.5256, 0.408, 0.8599], ["O", 0.8196, 0.6719, 0.9619], ["In", 0.1609, 0.6601, 0.7001], ["In", 0.9692, 0.7101, 0.873], ["O", 0.1891, 0.3367, 0.7301], ["O", 0.4829, 0.4621, 0.7536], ["Ga", 0.5038, 0.4607, 0.8238], ["O", 0.3214, 0.7919, 0.9138], ["Ga", 0.5102, 0.5144, 0.8891], ["In", 0.49, 0.3116, 0.6643], ["O", 0.396, 0.8125, 0.7985], ["O", 0.5943, 0.392, 0.8011], ["O", 0.8271, 0.5049, 0.8557], ["O", 0.6562, 0.8133, 0.6391], ["Ga", 0.2184, 0.9905, 0.7566], ["O", 0.2549, 0.6424, 0.7359], ["Ga", 0.7618, 0.0212, 0.7654], ["O", 0.2947, 0.572, 0.8434], ["O", 0.8511, 0.6957, 0.7949], ["In", 0.9909, 0.3068, 0.7153], ["Ga", 0.9638, 0.3895, 0.7759], ["O", 0.9758, 0.6544, 0.9156], ["O", 0.1628, 0.8285, 0.6366], ["In", 0.1236, 0.2173, 0.7672], ["O", 0.1508, 0.3327, 0.6354], ["O", 0.1447, 0.8057, 0.9604], ["O", 0.8183, 0.3029, 0.8026], ["Ga", 0.2586, 0.0541, 0.8816], ["O", 0.1835, 0.3542, 0.9611], ["In", 0.6542, 0.6587, 0.7676], ["O", 0.3676, 0.984, 0.7418], ["Ga", 0.1661, 0.6661, 0.9396], ["O", 0.1325, 0.4634, 0.6832], ["In", 0.8415, 0.4919, 0.6578], ["O", 0.8703, 0.8012, 0.8508], ["In", 0.7795, 0.4685, 0.722], ["O", 0.3585, 0.215, 0.9582], ["O", 0.476, 0.6375, 0.6869], ["O", 0.1363, 0.7106, 0.8543], ["O", 0.9898, 0.4775, 0.634], ["Ga", 0.0029, 0.3381, 0.6538], ["O", 0.0298, 0.3011, 0.848], ["Ga", 0.5295, 0.0049, 0.8823], ["O", 0.4988, 0.4845, 0.6384], ["O", 0.5834, 0.6435, 0.8114], ["In", 0.2529, 0.6484, 0.8802], ["O", 0.319, 0.042, 0.8446], ["In", 0.8733, 0.8886, 0.8108], ["Ga", 0.4744, 0.8488, 0.9398], ["O", 0.6639, 0.3505, 0.9647], ["O", 0.9178, 0.1917, 0.7561], ["O", 0.641, 0.8277, 0.9596], ["In", 0.8146, 0.1615, 0.8326], ["In", 0.6552, 0.3285, 0.8718], ["O", 0.164, 0.9944, 0.6856], ["In", 0.4164, 0.8251, 0.7544], ["O", 0.0037, 0.4965, 0.96], ["O", 0.3272, 0.3159, 0.686], ["O", 0.0457, 0.0856, 0.8035], ["O", 0.1833, 0.1608, 0.8668], ["Ga", 0.1816, 0.4097, 0.8253], ["O", 0.8481, 0.1685, 0.6366], ["Ga", 0.6701, 0.679, 0.9435], ["In", 0.8111, 0.4922, 0.9365], ["In", 0.8363, 0.9933, 0.6631], ["O", 0.9893, 0.2016, 0.9125], ["O", 0.8127, 0.8416, 0.9188], ["O", 0.4337, 0.0992, 0.8978], ["In", 0.8107, 0.4899, 0.8126], ["O", 0.4328, 0.857, 0.8576], ["In", 0.5232, 0.186, 0.9387], ["Ga", 0.4925, 0.3148, 0.7672], ["O", 0.9995, 0.1562, 0.6882], ["Ga", 0.5393, 0.1116, 0.7271], ["O", 0.3143, 0.1708, 0.7763], ["O", 0.5446, 0.682, 0.8719], ["Ga", 0.3481, 0.3742, 0.9449], ["O", 0.5241, 0.7198, 0.7497], ["O", 0.6601, 0.5631, 0.9132], ["O", 0.3572, 0.1515, 0.637], ["Ga", 0.0334, 0.1817, 0.8759], ["O", 0.8194, 0.8882, 0.7618], ["O", 0.3594, 0.6659, 0.6378], ["In", 0.6573, 0.6518, 0.6663], ["O", 0.0782, 0.8052, 0.7423], ["O", 0.1248, 0.3921, 0.7881], ["O", 0.9768, 0.9747, 0.6363], ["Ga", 0.4894, 0.8143, 0.6629], ["Ga", 0.1665, 0.1581, 0.6989], ["O", 0.6161, 0.9538, 0.9109], ["O", 0.4986, 0.9795, 0.6372], ["In", 0.0078, 0.848, 0.9364], ["In", 0.487, 0.7439, 0.8289], ["O", 0.11, 0.0606, 0.7364], ["In", 0.2335, 0.138, 0.8222], ["O", 0.7853, 0.6395, 0.7385], ["O", 0.87, 0.2015, 0.9604], ["O", 0.6721, 0.4763, 0.6847], ["In", 0.3726, 0.5364, 0.7289], ["O", 0.6645, 0.3168, 0.6373], ["O", 0.0036, 0.5674, 0.7912], ["O", 0.8384, 0.8248, 0.6868], ["O", 0.5036, 0.5282, 0.9622], ["O", 0.6092, 0.2887, 0.7425], ["In", 0.8288, 0.0267, 0.9365], ["In", 0.316, 0.4791, 0.6605], ["In", 0.2767, 0.8545, 0.8259], ["In", 0.005, 0.8294, 0.6605], ["O", 0.8468, 0.3172, 0.6825], ["O", 0.7372, 0.9796, 0.8057], ["O", 0.8545, 0.0417, 0.863], ["O", 0.333, 0.6962, 0.9617], ["In", 0.6677, 0.1469, 0.6613], ["Ga", 0.018, 0.7261, 0.7774], ["O", 0.9856, 0.9958, 0.9604], ["In", 0.326, 0.9797, 0.663], ["O", 0.6169, 0.0167, 0.7456]]}, "definitions": "The barrier for holes is the channel's valence edge less the insulator's, and that for electrons is the insulator's conduction edge less the channel's. By our own rule, the glass's valence edge passes over one filled level for every 20 anions, which in oxides usually puts it 0.2 to 0.7 eV under the highest, and with nitrogen can put it further. Its conduction edge passes over up to as many empty levels that are spread over fewer than ten atoms.", "run_times": ["r²SCAN and HSE06 on the channel's crystal (4 atoms): 11 s on 16 vCPUs (Intel Xeon).", "melt, quench and vibrations of the glass with PET-MAD, 6 runs (120 atoms): 2,836 to 3,031 s each on 4 vCPUs (AMD EPYC).", "r²SCAN relaxation of the glass in the DFT code, 6 runs (120 atoms): 208 to 765 s each on 16 vCPUs (Intel Xeon).", "levels of the glass in the DFT code, once with HSE06 and twice with dielectric-dependent PBE0, 6 runs (120 atoms): 506 to 1,258 s each on 16 vCPUs (Intel Xeon).", "melt and quench of the insulator on the channel with PET-MAD, 10 runs (302 atoms): 1,080 to 1,969 s each on 16 vCPUs (AMD EPYC).", "r²SCAN relaxation of the stack in the DFT code, 10 runs (392 atoms): 511 to 1,556 s each on 16 vCPUs (Intel Xeon)."]}